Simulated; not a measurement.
{"material": "RhAs on 3C-SiC(001)", "family": "contacts to silicon carbide", "design": {"semiconductor": "3C-SiC", "face": "(001)", "contact": "RhAs"}, "name": "RhAs on 3C-SiC(001)", "semiconductor": "3C-SiC", "semiconductor_face": "(001)", "contact": "RhAs", "contact_structure": "relaxed from COD 9017395", "contact_space_group": "Pnma", "spin": "none, so any magnetic order is left out", "terminating_element": null, "segregated_element": null, "method": "Periodic cells of alternating semiconductor and contact, each with two interfaces and its own orientation of the contact, which takes the strain. The learned potential PET-MAD chose each cell's endings and arrangement. Our DFT code then relaxed all but the semiconductor's middle in r²SCAN (PAW, 480 eV). A barrier joins r²SCAN's Fermi level to the bulk's HSE06 band edges through the electrostatic potential in that middle, with spin–orbit coupling in the valence edge. It and the interface energy are means of the cell's two interfaces. The interface energy is against the bulk semiconductor and the strained contact, whose strain energy is the learned potential's, at the chemical potentials given, which are in the middle of any range that is left free, and against the pure element for any added atoms. That with no reservoir has each cell at the potentials that favour it least, of those that the two crystals allow. A relaxation has settled once its forces are under 0.12 eV/Å and the next step promises under 0.03 eV, or once they are under 0.35 eV/Å and two steps have gained under 0.03 eV.", "check_against_measurements": {"summary": "This method failed its comparison with measurements on such contacts. Against 8 published barriers of cleanly laid or reacted contacts on bare 6H-SiC, it was 0.39 eV off (root mean square), and 0.18 eV too high on average. Seven more, on oxygen-covered 3C-SiC, were 0.71 eV too low. Over all 15, the difference between two contacts was 0.51 eV off, which is worse than the 0.41 eV of predicting none, and had the right sign in only 12 of 23 pairs that differ by 0.2 eV or more. Most compounds, and interface energies, are unchecked. The calculated gaps are 0.11 to 0.14 eV under the measured ones in Hara's thesis (Kyoto University). So these values are this method's, and aren't known to be a real contact's.", "properties": {}}, "notes": ["with one cell, the barrier is that of the arrangement found, and another search could give a different one", "arsenic's chemical potential is against its layers as r²SCAN relaxed them, which lie much further apart than in grey arsenic", "every interface is clean and at 0 K; the search lets the outer 3 to 4 Å of each crystal mix, which for a reactive metal can take up most or all of the contact, as that may be only 11 Å thick", "the search is short and can miss the lowest arrangement, and the barriers have no image lowering or band bending", "the k-mesh is shifted to leave out the zone's centre, so states at a band's very edge aren't sampled; a negative barrier means that the Fermi level lies in the band, and its size is rough", "VASP supplied the band edges' small steps from the k-mesh to the true extrema, and the spin–orbit shift"], "electron_barrier_eV": 0.73, "hole_barrier_eV": 1.49, "hse06_band_gap_eV": 2.22, "interface_energy_J_per_m2": 0.97, "interface_energy_with_no_reservoir_J_per_m2": 1.77, "values_are": "means over the cells", "cells_without_a_result": 0, "barrier_standard_error_eV": 0.27, "barrier_standard_error_is": "from the 0.27 eV by which such a contact's cells usually scatter", "chemical_potentials_against_the_elements_eV": {"Si": -0.36, "C": -0.36, "Rh": -0.52, "As": -0.52}, "cells": [{"contact_face": "(100)", "contact_strains_percent": [3.5, -2.9], "area_angstrom2": 66.3, "formula": "C63As24Rh32Si70", "electron_barrier_eV": 0.73, "hole_barrier_eV": 1.49, "interface_energy_J_per_m2": 0.97, "k_mesh": [4, 4, 1], "largest_force_eV_per_angstrom": 0.075, "relaxation_settled": true, "thickest_mixed_layer_angstrom": 0.0, "contact_atoms": 56, "contact_atoms_over_3.6_angstrom_from_the_semiconductors": 35, "structure_from_the_learned_potential": {"lattice_angstrom": [[3.079, 6.157, 0.0], [-9.236, 3.079, 0.0], [0.891, 2.473, 34.64]], "species": ["Rh", "Rh", "Rh", "Rh", "Rh", "Rh", "As", "As", "As", "As", "As", "As", "Rh", "Rh", "Rh", "Rh", "Rh", "Rh", "Rh", "Si", "Si", "Si", "Si", "Si", "Si", "Si", "C", "C", "C", "C", "C", "C", "C", "Si", "Si", "Si", "Si", "Si", "Si", "Si", "C", "C", "C", "C", "C", "C", "C", "Si", "Si", "Si", "Si", "Si", "Si", "Si", "C", "C", "C", "C", "C", "C", "C", "Si", "Si", "Si", "Si", "Si", "Si", "Si", "C", "C", "C", "C", "C", "C", "C", "Si", "Si", "Si", "Si", "Si", "Si", "Si", "C", "C", "C", "C", "C", "C", "C", "Si", "Si", "Si", "Si", "Si", "Si", "Si", "C", "C", "C", "C", "C", "C", "C", "Si", "Si", "Si", "Si", "Si", "Si", "Si", "C", "C", "C", "C", "C", "C", "C", "Si", "Si", "Si", "Si", "Si", "Si", "Si", "C", "C", "C", "C", "C", "C", "C", "Si", "Si", "Si", "Si", "Si", "Si", "Si", "C", "C", "C", "C", "C", "C", "C", "Si", "Si", "Si", "Si", "Si", "Si", "Si", "Rh", "Rh", "Rh", "Rh", "Rh", "Rh", "Rh", "As", "As", "As", "As", "As", "As", "Rh", "Rh", "Rh", "Rh", "Rh", "Rh", "As", "As", "As", "As", "As", "As", "Rh", "Rh", "Rh", "Rh", "Rh", "Rh", "As", "As", "As", "As", "As", "As"], "cartesian_positions_angstrom": [[-2.961, 5.179, -15.076], [0.041, 4.863, -15.101], [-5.085, 8.183, -15.093], [-7.155, 4.881, -15.055], [-0.924, 2.072, -14.992], [-5.058, 1.787, -14.908], [-3.024, 2.981, -14.025], [2.056, 5.983, -13.971], [-4.977, 6.002, -13.826], [-6.776, 2.977, -13.396], [0.677, 2.996, -13.338], [-1.476, 5.928, -13.248], [0.515, 5.062, -12.255], [-3.303, 4.631, -12.242], [-5.864, 7.727, -12.227], [-6.421, 4.933, -12.212], [-3.15, 1.61, -12.088], [-0.142, 1.227, -12.091], [-3.024, 7.392, -12.061], [-1.516, 4.637, -10.536], [-4.726, 4.643, -10.398], [1.712, 4.64, -10.359], [-1.596, 1.537, -10.346], [-7.776, 4.6, -10.332], [-4.611, 1.565, -10.317], [-4.58, 7.666, -10.305], [-1.532, 3.123, -9.32], [-1.532, 6.132, -9.292], [1.536, 3.093, -9.265], [-4.65, 3.111, -9.259], [-7.686, 3.073, -9.228], [1.565, 6.157, -9.227], [-4.636, 6.137, -9.222], [-3.076, 3.104, -8.208], [-0.01, 3.105, -8.194], [0.002, 6.147, -8.187], [-3.07, 6.139, -8.182], [-6.169, 6.152, -8.153], [-6.16, 3.083, -8.149], [-9.228, 3.087, -8.144], [-3.079, 1.551, -7.113], [-3.073, 7.686, -7.086], [0.001, 1.563, -7.086], [-3.076, 4.614, -7.083], [-0.005, 4.623, -7.08], [-6.16, 7.697, -7.07], [-6.164, 4.619, -7.064], [-1.544, 1.548, -6.002], [-4.612, 1.539, -6.0], [-4.614, 7.691, -5.989], [-4.616, 4.617, -5.988], [-1.54, 4.618, -5.99], [1.535, 4.622, -5.987], [-7.702, 4.626, -5.983], [-1.541, 3.08, -4.9], [-1.537, 6.158, -4.902], [-7.698, 6.163, -4.894], [1.537, 6.165, -4.904], [-4.617, 3.077, -4.902], [-4.616, 6.156, -4.897], [-7.698, 3.078, -4.901], [0.0, 0.0, -3.81], [0.0, 3.079, -3.81], [-6.157, 3.079, -3.81], [-6.157, 6.157, -3.81], [0.0, 6.157, -3.81], [-3.079, 3.079, -3.81], [-3.079, 6.157, -3.81], [0.0, 1.539, -2.721], [0.0, 4.618, -2.721], [-6.157, 4.618, -2.721], [-6.157, 7.696, -2.721], [-3.079, 1.539, -2.721], [-3.079, 4.618, -2.721], [-3.079, 7.696, -2.721], [-4.618, 7.696, -1.633], [-7.696, 4.618, -1.633], [-4.618, 1.539, -1.633], [-4.618, 4.618, -1.633], [1.539, 4.618, -1.633], [-1.539, 1.539, -1.633], [-1.539, 4.618, -1.633], [-7.696, 3.079, -0.544], [-7.696, 6.157, -0.544], [-4.618, 3.079, -0.544], [-4.618, 6.157, -0.544], [1.539, 6.157, -0.544], [-1.539, 3.079, -0.544], [-1.539, 6.157, -0.544], [-3.079, 6.157, 0.544], [-6.157, 3.079, 0.544], [0.0, 6.157, 0.544], [-3.079, 3.079, 0.544], [-6.157, 6.157, 0.544], [0.0, 0.0, 0.544], [0.0, 3.079, 0.544], [-3.079, 7.696, 1.633], [-6.157, 4.618, 1.633], [-3.079, 1.539, 1.633], [-3.079, 4.618, 1.633], [-6.157, 7.696, 1.633], [0.0, 1.539, 1.633], [0.0, 4.618, 1.633], [-1.539, 4.618, 2.721], [-4.618, 1.539, 2.721], [1.539, 4.618, 2.721], [-1.539, 1.539, 2.721], [-4.618, 4.618, 2.721], [-4.618, 7.696, 2.721], [-7.696, 4.618, 2.721], [-1.539, 6.157, 3.81], [-4.618, 3.079, 3.81], [1.539, 6.157, 3.81], [-1.539, 3.079, 3.81], [-4.618, 6.157, 3.81], [-7.696, 3.079, 3.81], [1.539, 3.079, 3.81], [-0.001, 3.071, 4.905], [-0.003, 6.159, 4.896], [-6.156, 6.16, 4.901], [0.002, 0.001, 4.902], [-3.079, 3.073, 4.907], [-3.079, 6.157, 4.9], [-6.154, 3.077, 4.901], [0.002, 4.621, 5.976], [-6.15, 7.701, 5.992], [-3.065, 7.695, 5.992], [-3.084, 4.619, 5.992], [-6.161, 4.618, 5.991], [-3.09, 1.529, 6.002], [-0.001, 1.529, 6.009], [-1.531, 4.628, 7.066], [1.535, 4.629, 7.07], [-4.597, 7.705, 7.075], [-4.629, 4.61, 7.082], [-1.556, 1.514, 7.095], [-7.686, 4.615, 7.1], [-1.542, 7.686, 7.118], [-1.565, 3.085, 8.113], [-4.595, 6.163, 8.144], [1.54, 3.109, 8.155], [-7.672, 3.065, 8.186], [-4.654, 3.08, 8.2], [-1.516, 6.135, 8.206], [1.53, 6.123, 8.204], [-0.039, 3.047, 9.202], [-6.12, 6.268, 9.22], [-3.095, 3.16, 9.24], [-3.077, 6.078, 9.275], [-6.136, 9.187, 9.271], [-6.176, 3.074, 9.388], [0.013, 6.11, 9.399], [0.067, 1.476, 10.958], [-2.67, 1.775, 11.005], [-6.378, 4.889, 11.012], [-0.563, 4.246, 11.147], [-2.668, 7.4, 11.164], [-5.834, 7.722, 11.156], [-3.423, 4.58, 11.173], [1.488, 3.51, 12.085], [-5.299, 3.284, 12.255], [-0.709, 6.339, 12.306], [-4.248, 6.453, 12.667], [-2.04, 3.323, 12.885], [-0.002, 0.239, 12.974], [-7.185, 4.486, 13.855], [-2.141, 1.094, 13.918], [0.003, 4.463, 13.986], [-2.078, 7.597, 14.011], [-6.251, 7.271, 13.983], [-4.088, 4.287, 14.051], [-2.13, 5.392, 15.094], [-4.195, 8.449, 15.034], [-0.055, 2.271, 15.044], [-3.655, 2.319, 15.691], [-5.744, 5.373, 15.659], [1.46, 5.375, 15.67], [-0.598, 4.233, 16.787], [-2.631, 7.314, 16.787], [-7.747, 4.212, 16.712], [-3.613, 4.524, 16.868], [-5.658, 7.578, 16.779], [-1.534, 1.424, 16.749], [-0.533, 6.428, 17.875], [-5.628, 3.381, 17.894], [1.516, 3.353, 17.871], [-2.064, 3.374, 18.493], [-4.12, 6.461, 18.516], [-0.014, 0.286, 18.46]]}, "structure_relaxed_in_r2scan": {"lattice_angstrom": [[3.079, 6.157, 0.0], [-9.236, 3.079, 0.0], [0.804, 2.522, 34.652]], "species": ["Rh", "Rh", "Rh", "Rh", "Rh", "Rh", "As", "As", "As", "As", "As", "As", "Rh", "Rh", "Rh", "Rh", "Rh", "Rh", "Rh", "Si", "Si", "Si", "Si", "Si", "Si", "Si", "C", "C", "C", "C", "C", "C", "C", "Si", "Si", "Si", "Si", "Si", "Si", "Si", "C", "C", "C", "C", "C", "C", "C", "Si", "Si", "Si", "Si", "Si", "Si", "Si", "C", "C", "C", "C", "C", "C", "C", "Si", "Si", "Si", "Si", "Si", "Si", "Si", "C", "C", "C", "C", "C", "C", "C", "Si", "Si", "Si", "Si", "Si", "Si", "Si", "C", "C", "C", "C", "C", "C", "C", "Si", "Si", "Si", "Si", "Si", "Si", "Si", "C", "C", "C", "C", "C", "C", "C", "Si", "Si", "Si", "Si", "Si", "Si", "Si", "C", "C", "C", "C", "C", "C", "C", "Si", "Si", "Si", "Si", "Si", "Si", "Si", "C", "C", "C", "C", "C", "C", "C", "Si", "Si", "Si", "Si", "Si", "Si", "Si", "C", "C", "C", "C", "C", "C", "C", "Si", "Si", "Si", "Si", "Si", "Si", "Si", "Rh", "Rh", "Rh", "Rh", "Rh", "Rh", "Rh", "As", "As", "As", "As", "As", "As", "Rh", "Rh", "Rh", "Rh", "Rh", "Rh", "As", "As", "As", "As", "As", "As", "Rh", "Rh", "Rh", "Rh", "Rh", "Rh", "As", "As", "As", "As", "As", "As"], "cartesian_positions_angstrom": [[-2.844, 5.168, -15.032], [0.168, 4.87, -15.133], [-4.925, 8.137, -15.071], [-7.069, 4.865, -15.108], [-0.788, 2.065, -15.059], [-4.957, 1.765, -14.876], [-2.86, 2.944, -13.992], [2.183, 5.965, -14.017], [-4.872, 6.005, -13.77], [-6.67, 3.012, -13.332], [0.738, 2.983, -13.348], [-1.374, 5.908, -13.193], [0.655, 5.074, -12.328], [-3.277, 4.634, -12.221], [-5.723, 7.832, -12.283], [-6.436, 5.018, -12.249], [-3.169, 1.624, -12.075], [-0.256, 1.282, -12.137], [-2.985, 7.358, -12.066], [-1.564, 4.628, -10.492], [-4.723, 4.622, -10.396], [1.69, 4.65, -10.348], [-1.62, 1.534, -10.313], [-7.814, 4.594, -10.362], [-4.606, 1.562, -10.285], [-4.584, 7.658, -10.3], [-1.541, 3.117, -9.293], [-1.542, 6.132, -9.274], [1.532, 3.084, -9.281], [-4.664, 3.106, -9.245], [-7.698, 3.069, -9.246], [1.553, 6.154, -9.208], [-4.637, 6.127, -9.231], [-3.088, 3.105, -8.19], [-0.01, 3.102, -8.188], [-0.004, 6.139, -8.168], [-3.082, 6.135, -8.172], [-6.174, 6.146, -8.16], [-6.174, 3.083, -8.145], [-9.234, 3.082, -8.144], [-3.083, 1.548, -7.103], [-3.083, 7.686, -7.081], [0.003, 1.557, -7.084], [-3.084, 4.615, -7.072], [-0.008, 4.616, -7.07], [-6.163, 7.69, -7.071], [-6.171, 4.618, -7.062], [-1.544, 1.546, -6.0], [-4.618, 1.539, -5.997], [-4.621, 7.689, -5.987], [-4.623, 4.617, -5.985], [-1.544, 4.615, -5.985], [1.534, 4.618, -5.985], [-7.705, 4.624, -5.981], [-1.542, 3.078, -4.899], [-1.539, 6.158, -4.902], [-7.698, 6.16, -4.893], [1.537, 6.162, -4.904], [-4.619, 3.076, -4.901], [-4.618, 6.154, -4.896], [-7.699, 3.078, -4.9], [0.0, 0.0, -3.81], [0.0, 3.079, -3.81], [-6.157, 3.079, -3.81], [-6.157, 6.157, -3.81], [0.0, 6.157, -3.81], [-3.079, 3.079, -3.81], [-3.079, 6.157, -3.81], [0.0, 1.539, -2.721], [0.0, 4.618, -2.721], [-6.157, 4.618, -2.721], [-6.157, 7.696, -2.721], [-3.079, 1.539, -2.721], [-3.079, 4.618, -2.721], [-3.079, 7.696, -2.721], [-4.618, 7.696, -1.633], [-7.696, 4.618, -1.633], [-4.618, 1.539, -1.633], [-4.618, 4.618, -1.633], [1.539, 4.618, -1.633], [-1.539, 1.539, -1.633], [-1.539, 4.618, -1.633], [-7.696, 3.079, -0.544], [-7.696, 6.157, -0.544], [-4.618, 3.079, -0.544], [-4.618, 6.157, -0.544], [1.539, 6.157, -0.544], [-1.539, 3.079, -0.544], [-1.539, 6.157, -0.544], [-3.079, 6.157, 0.544], [-6.157, 3.079, 0.544], [0.0, 6.157, 0.544], [-3.079, 3.079, 0.544], [-6.157, 6.157, 0.544], [0.0, 0.0, 0.544], [0.0, 3.079, 0.544], [-3.079, 7.696, 1.633], [-6.157, 4.618, 1.633], [-3.079, 1.539, 1.633], [-3.079, 4.618, 1.633], [-6.157, 7.696, 1.633], [0.0, 1.539, 1.633], [0.0, 4.618, 1.633], [-1.539, 4.618, 2.721], [-4.618, 1.539, 2.721], [1.539, 4.618, 2.721], [-1.539, 1.539, 2.721], [-4.618, 4.618, 2.721], [-4.618, 7.696, 2.721], [-7.696, 4.618, 2.721], [-1.539, 6.157, 3.81], [-4.618, 3.079, 3.81], [1.539, 6.157, 3.81], [-1.539, 3.079, 3.81], [-4.618, 6.157, 3.81], [-7.696, 3.079, 3.81], [1.539, 3.079, 3.81], [-0.0, 3.071, 4.901], [-0.004, 6.159, 4.893], [-6.155, 6.158, 4.9], [0.003, -0.0, 4.901], [-3.082, 3.076, 4.904], [-3.081, 6.156, 4.898], [-6.155, 3.078, 4.902], [-0.001, 4.62, 5.965], [-6.147, 7.699, 5.985], [-3.068, 7.692, 5.987], [-3.09, 4.62, 5.988], [-6.161, 4.62, 5.993], [-3.092, 1.531, 5.993], [0.002, 1.53, 6.004], [-1.534, 4.624, 7.053], [1.533, 4.625, 7.051], [-4.595, 7.705, 7.072], [-4.632, 4.612, 7.088], [-1.557, 1.521, 7.079], [-7.687, 4.616, 7.102], [-1.546, 7.682, 7.106], [-1.563, 3.087, 8.1], [-4.602, 6.168, 8.157], [1.53, 3.112, 8.152], [-7.666, 3.065, 8.187], [-4.657, 3.071, 8.195], [-1.518, 6.13, 8.192], [1.527, 6.125, 8.17], [-0.049, 3.074, 9.209], [-6.144, 6.282, 9.207], [-3.096, 3.128, 9.213], [-3.069, 6.063, 9.263], [-6.149, 9.224, 9.23], [-6.168, 3.059, 9.399], [0.02, 6.103, 9.362], [0.06, 1.47, 10.952], [-2.608, 1.741, 10.986], [-6.352, 4.966, 11.065], [-0.574, 4.285, 11.196], [-2.623, 7.29, 11.216], [-6.018, 7.776, 11.151], [-3.449, 4.477, 11.144], [1.419, 3.469, 12.15], [-5.394, 3.212, 12.221], [-0.652, 6.376, 12.36], [-4.459, 6.346, 12.347], [-2.085, 3.347, 12.89], [0.038, 0.273, 12.997], [-7.13, 4.494, 13.876], [-2.108, 1.124, 13.968], [-0.014, 4.474, 14.033], [-1.99, 7.644, 14.082], [-6.198, 7.261, 13.969], [-4.14, 4.327, 13.993], [-2.165, 5.429, 15.046], [-4.152, 8.42, 14.99], [-0.021, 2.263, 15.04], [-3.594, 2.354, 15.706], [-5.692, 5.398, 15.682], [1.489, 5.388, 15.67], [-0.598, 4.296, 16.791], [-2.618, 7.334, 16.846], [-7.715, 4.263, 16.75], [-3.579, 4.529, 16.841], [-5.624, 7.61, 16.758], [-1.487, 1.432, 16.763], [-0.512, 6.483, 17.886], [-5.595, 3.402, 17.915], [1.533, 3.381, 17.857], [-2.053, 3.448, 18.526], [-4.097, 6.497, 18.577], [0.035, 0.315, 18.481]]}}], "notes_on_the_results": {"notes": ["the search could add or remove atoms at the chemical potentials given, as if from a reservoir, and the interface energy includes what that gained; had the two crystals been their only source, with pure elements left over, the same cells would give 1.77 J/m², or less if those elements reacted in turn"]}, "run_times": ["structure search with the learned potential PET-MAD, 2 runs (189 to 202 atoms): 914 to 1,081 s each on 16 vCPUs (AMD EPYC).", "r²SCAN relaxation in our DFT code (189 atoms): 345 s on 16 vCPUs (AMD EPYC).", "r²SCAN single point in our DFT code (189 atoms): 733 s on 16 vCPUs (AMD EPYC)."]}